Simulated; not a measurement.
{"material": "amorphous SiO₂/largely crystalline HfO₂ with an oxide layer of 75% Po and 25% Dy", "family": "dipole layers between amorphous silica and largely crystalline hafnia", "design": {"dopant": "Dy", "codopant": "Po", "share": 75}, "added_cations_1e14_per_cm2": {"Dy": 1.81, "Po": 5.44}, "method": "Learned potentials made this structure. NEP89 quenched the two films, and PET-MAD relaxed them, and then, with every mass set to 25 u, melted the middle of the stack at 5000 K, held it at 3200 K for 4.5 ps, cooled it to 1400 K in 9 ps and then to 100 K, and relaxed it. r²SCAN in our DFT code at 500 eV (PAW, Γ point, dipole correction) then relaxed it for up to 12 steps, towards 0.12 eV/Å. Atoms tagged 0 stayed where the potentials put them, and those tagged 2 moved as one body. The undoped stacks' and crystalline oxides' values were calculated beforehand in our DFT code, with the same PAW files. A threshold shift is the vacuum step of a blank, which is the same stack with a layer of HfO₂, less this stack's. The learned potential is poor for open 4f shells, so it melted Y in place of Dy, and only the DFT relaxation tells the two apart. There Dy is trivalent, with its 4f electrons held in the core, so their levels are left out of the gap.", "check_against_measurements": "This method missed its check: for six elements, differences between mean shifts were 0.32 V off, where 0.25 was allowed and predicting no change gives 0.44. That supports a large change's direction, and not its size. The other quantities are unchecked. Measured with Dy alone, in other stacks: about −0.25 V from a 1 nm cap, of which an unknown share reached the interface (Van Elshocht et al., Journal of Vacuum Science and Technology B 27, 209, 2009). No measured shift was compared for Po.", "limits": "There is no silicon channel, gate metal or fixed charge, and the layer was put at the interface by hand. The potentials have no explicit long-range electrostatics. PET-MAD's energies favour large dipoles more than r²SCAN's do, so it probably exaggerates differences between layers. The slab's free faces can set its gap. The melt's height is fixed by an assumed volume for each oxide, which the added thickness mostly repeats.", "note": "This is one small glass. Its step scatters from glass to glass by 0.6 to 1.2 V, depending on the layer, so only the mean of many is a prediction. A state's shares are as our DFT code divides it among the atoms, and another division would give other shares.", "caution": "Some of these results are doubtful; see the notes after them.", "zero_of_the_shifts": "The blank only adds HfO₂ to HfO₂, which should shift nothing, yet its vacuum step lies 0.26 ± 0.05 V from that of the stack with no layer, for an unknown cause. So the zero of these shifts is unsure by about that much, and those from the blank were mostly more negative than the measured ones.", "threshold_shift_of_all_cells_V": {"mean": -0.756, "standard_error": 0.068, "cells": 127, "mean_from_the_stack_with_no_layer": -0.495}, "r2SCAN": {"vacuum_step_hafnia_less_silica_eV": -1.315, "slab_gap_eV": 3.659, "highest_filled_state_shares": {"Si": 0.0, "O": 0.92, "Hf": 0.05, "Po": 0.03, "Dy": 0.0}, "lowest_empty_state_shares": {"Si": 0.01, "O": 0.48, "Hf": 0.05, "Po": 0.44, "Dy": 0.02}, "threshold_shift_V": -0.598, "largest_force_left_eV_per_angstrom": 0.088, "dopants": {"Dy": {"effective_coordination_number": 5.85, "oxygen_bond_angstrom": 2.286, "share_of_its_oxygens_on_Si": 0.3, "share_of_its_oxygens_on_Hf": 0.7}, "Po": {"effective_coordination_number": 3.85, "oxygen_bond_angstrom": 2.1, "share_of_its_oxygens_on_Si": 0.33, "share_of_its_oxygens_on_Hf": 0.67}}, "Si_O_Si_bridges": 40, "oxygens_on_one_Si": 16, "O_O_bonds": 0}, "structure_from_the_learned_potentials": {"cell_angstrom": [10.5, 10.5, 30.0], "elements": "Si Si O O O O Si Si O Si Si Si O O Si O O O O O Si Si Si O Si Si O O Si Si O Si O O O O O Si Si O O O O O O O O O O O Si O Si O O O Si O O O Si O O O O O O O O Si Si O O O O O O O O Hf Hf O Hf Hf O O Hf O O Hf Hf O O O Hf O O O O O O O Hf O O Hf Hf Hf Hf O O Hf Hf O O O Hf Hf O O O O O O Hf O O Hf Hf O O O O Hf O O Hf O O O Hf O Hf O O Po Dy O O Dy Po Po O Po O O O O Po O O O O Po O O O", "tags": "01010001011101111101010101100000111011110001101110110101101000011001101012222211222222211221121212121111111222211221222111212212121221111122111111111111111111111111111", "positions_angstrom": [[0.085, 1.847, 6.544], [1.113, 8.223, 9.602], [5.733, 1.923, 9.206], [1.578, 3.695, 11.798], [9.48, 2.924, 5.913], [9.494, 8.159, 6.484], [8.336, 3.964, 6.54], [1.572, 10.326, 11.899], [6.788, 7.422, 6.254], [2.695, 2.622, 11.322], [6.92, 1.978, 10.271], [3.772, 0.19, 14.217], [6.843, 3.628, 5.965], [3.767, 7.194, 12.355], [5.03, 7.245, 11.339], [5.497, 5.763, 10.855], [6.564, 4.69, 12.943], [8.623, 7.639, 13.359], [8.656, 5.58, 6.435], [0.109, 8.569, 15.112], [0.212, 9.227, 6.835], [10.46, 3.671, 11.85], [4.4, 2.756, 8.811], [9.858, 2.466, 12.842], [8.275, 7.118, 6.916], [8.72, 7.217, 10.042], [1.756, 9.112, 10.801], [4.267, 8.167, 5.473], [3.259, 9.254, 6.223], [3.869, 7.798, 8.591], [1.657, 8.867, 6.112], [5.261, 3.991, 6.226], [2.074, 6.957, 14.386], [8.084, 5.936, 10.82], [2.595, 10.395, 13.153], [4.216, 2.88, 5.601], [6.218, 7.934, 12.211], [6.486, 0.63, 12.967], [6.842, 4.998, 11.369], [3.404, 3.212, 9.979], [1.594, 2.156, 5.995], [10.28, 0.24, 6.348], [2.362, 7.375, 9.019], [4.701, 8.038, 9.964], [1.813, 1.228, 11.114], [8.092, 7.309, 8.536], [8.344, 1.576, 9.615], [3.954, 2.42, 12.297], [6.628, 2.022, 13.747], [3.715, 9.208, 7.793], [4.461, 2.627, 19.94], [8.329, 8.566, 10.869], [5.203, 6.975, 6.152], [7.019, 3.524, 10.738], [8.313, 3.641, 8.12], [0.186, 9.821, 12.622], [7.707, 8.554, 12.377], [0.012, 2.103, 8.145], [10.379, 7.221, 10.056], [4.516, 6.73, 7.592], [3.172, 1.799, 6.272], [5.078, 5.465, 5.526], [3.427, 1.845, 7.883], [9.894, 4.923, 12.753], [9.944, 3.544, 10.295], [3.462, 0.288, 5.716], [4.916, 3.97, 7.838], [5.142, 10.325, 13.436], [6.497, 0.913, 11.383], [9.313, 2.744, 9.014], [3.487, 6.414, 13.772], [0.502, 9.185, 8.453], [9.89, 4.585, 15.723], [4.37, 4.245, 22.715], [1.893, 2.49, 24.472], [4.702, 5.995, 24.526], [9.952, 2.488, 24.527], [1.894, 5.992, 24.473], [5.969, 2.809, 20.509], [5.008, 3.432, 13.647], [3.259, 9.492, 22.999], [7.142, 9.493, 24.471], [5.847, 7.741, 24.101], [0.596, 4.237, 24.102], [4.37, 0.743, 22.715], [1.842, 7.742, 22.514], [0.595, 7.738, 24.101], [0.901, 5.78, 20.313], [6.828, 2.458, 17.471], [0.598, 0.738, 24.102], [8.51, 9.491, 22.999], [3.518, 5.924, 20.893], [2.185, 0.239, 18.237], [9.622, 0.739, 22.714], [6.341, 0.508, 20.507], [7.092, 7.738, 22.514], [8.403, 5.912, 20.899], [1.893, 9.49, 24.472], [8.987, 7.824, 18.973], [7.144, 5.993, 24.474], [1.152, 3.984, 18.631], [5.854, 9.109, 20.338], [7.274, 4.43, 19.94], [6.545, 4.992, 18.24], [5.024, 7.886, 17.29], [2.672, 5.276, 19.094], [10.469, 4.027, 20.407], [3.259, 5.994, 23.0], [5.845, 0.741, 24.102], [4.701, 9.491, 24.526], [7.14, 2.49, 24.471], [4.293, 7.716, 20.359], [10.238, 3.35, 17.258], [9.953, 5.989, 24.524], [1.842, 4.241, 22.516], [3.196, 9.467, 20.896], [8.509, 2.488, 23.0], [8.51, 5.989, 22.999], [4.699, 2.494, 24.527], [2.844, 7.47, 19.017], [0.632, 2.089, 20.449], [9.091, 4.23, 18.95], [9.62, 4.237, 22.715], [8.605, 2.594, 20.894], [3.26, 2.493, 22.999], [7.092, 0.74, 22.515], [3.186, 2.42, 20.917], [5.844, 4.242, 24.103], [8.027, 0.841, 17.043], [7.09, 4.242, 22.516], [0.819, 7.54, 17.599], [1.842, 0.743, 22.514], [9.621, 7.74, 22.712], [7.541, 7.774, 20.369], [3.454, 5.67, 17.275], [0.493, 10.013, 20.274], [9.49, 0.856, 20.083], [4.058, 3.75, 18.895], [4.371, 7.743, 22.713], [9.952, 9.488, 24.526], [2.189, 0.627, 20.232], [3.637, 4.848, 13.545], [5.478, 5.668, 16.762], [7.599, 0.527, 19.068], [1.265, 2.268, 16.499], [0.218, 7.787, 13.277], [0.692, 7.864, 19.814], [4.595, 1.053, 19.443], [4.494, 6.822, 15.002], [2.818, 7.655, 16.547], [9.39, 7.85, 16.824], [8.787, 3.645, 14.227], [9.621, 1.674, 18.248], [6.023, 8.578, 15.645], [8.336, 9.668, 20.964], [9.076, 2.066, 15.771], [6.998, 6.757, 15.965], [7.74, 9.268, 16.615], [4.954, 2.05, 16.809], [3.968, 1.733, 14.787], [9.906, 9.918, 17.288], [5.291, 3.88, 15.688], [7.629, 9.982, 13.151], [1.199, 0.269, 16.474], [6.065, 0.413, 16.254], [5.982, 6.574, 20.093], [3.463, 9.72, 15.505]]}, "structure_after_r2SCAN": {"cell_angstrom": [10.5, 10.5, 30.0], "elements": "Si Si O O O O Si Si O Si Si Si O O Si O O O O O Si Si Si O Si Si O O Si Si O Si O O O O O Si Si O O O O O O O O O O O Si O Si O O O Si O O O Si O O O O O O O O Si Si O O O O O O O O Hf Hf O Hf Hf O O Hf O O Hf Hf O O O Hf O O O O O O O Hf O O Hf Hf Hf Hf O O Hf Hf O O O Hf Hf O O O O O O Hf O O Hf Hf O O O O Hf O O Hf O O O Hf O Hf O O Po Dy O O Dy Po Po O Po O O O O Po O O O O Po O O O", "tags": "01010001011101111101010101100000111011110001101110110101101000011001101012222211222222211221121212121111111222211221222111212212121221111122111111111111111111111111111", "positions_angstrom": [[0.085, 1.847, 6.544], [1.119, 8.224, 9.592], [5.733, 1.923, 9.206], [1.594, 3.679, 11.801], [9.48, 2.924, 5.913], [9.494, 8.159, 6.484], [8.336, 3.964, 6.54], [1.628, 10.316, 11.889], [6.788, 7.422, 6.254], [2.717, 2.624, 11.309], [6.932, 1.968, 10.253], [3.862, 0.178, 14.184], [6.843, 3.628, 5.965], [3.813, 7.183, 12.333], [5.074, 7.244, 11.319], [5.531, 5.757, 10.842], [6.613, 4.69, 12.932], [8.709, 7.638, 13.305], [8.656, 5.58, 6.435], [0.145, 8.632, 15.083], [0.212, 9.227, 6.835], [10.473, 3.678, 11.841], [4.4, 2.756, 8.811], [9.858, 2.492, 12.839], [8.275, 7.118, 6.916], [8.744, 7.211, 10.024], [1.777, 9.099, 10.796], [4.267, 8.167, 5.473], [3.259, 9.254, 6.223], [3.869, 7.798, 8.591], [1.657, 8.867, 6.112], [5.261, 3.991, 6.226], [2.181, 7.006, 14.408], [8.115, 5.929, 10.808], [2.678, 10.354, 13.13], [4.216, 2.88, 5.601], [6.272, 7.926, 12.193], [6.562, 0.62, 12.938], [6.876, 4.993, 11.353], [3.405, 3.235, 9.97], [1.594, 2.156, 5.995], [10.28, 0.24, 6.348], [2.362, 7.375, 9.019], [4.72, 8.04, 9.956], [1.858, 1.22, 11.113], [8.092, 7.309, 8.536], [8.357, 1.566, 9.605], [3.993, 2.422, 12.261], [6.702, 2.029, 13.689], [3.715, 9.208, 7.793], [4.708, 2.661, 19.858], [8.369, 8.574, 10.838], [5.203, 6.975, 6.152], [7.036, 3.508, 10.742], [8.313, 3.641, 8.12], [0.248, 9.826, 12.627], [7.767, 8.546, 12.345], [0.012, 2.103, 8.145], [10.399, 7.212, 10.055], [4.516, 6.73, 7.592], [3.172, 1.799, 6.272], [5.078, 5.465, 5.526], [3.427, 1.845, 7.883], [9.929, 4.951, 12.72], [9.954, 3.541, 10.29], [3.462, 0.288, 5.716], [4.916, 3.97, 7.838], [5.234, 10.301, 13.417], [6.538, 0.879, 11.354], [9.313, 2.744, 9.014], [3.569, 6.433, 13.771], [0.502, 9.185, 8.453], [9.956, 4.675, 15.662], [4.648, 4.306, 22.656], [2.171, 2.55, 24.414], [4.98, 6.055, 24.468], [10.23, 2.548, 24.468], [2.171, 6.053, 24.414], [6.194, 2.888, 20.448], [5.046, 3.412, 13.623], [3.537, 9.552, 22.941], [7.42, 9.554, 24.412], [6.125, 7.801, 24.042], [0.874, 4.298, 24.043], [4.648, 0.803, 22.657], [2.12, 7.803, 22.455], [0.873, 7.799, 24.042], [1.154, 5.824, 20.251], [6.92, 2.434, 17.484], [0.876, 0.798, 24.044], [8.788, 9.551, 22.94], [3.8, 5.956, 20.815], [2.394, 0.413, 18.18], [9.9, 0.8, 22.656], [6.576, 0.548, 20.476], [7.37, 7.799, 22.455], [8.693, 5.965, 20.845], [2.171, 9.55, 24.414], [9.3, 7.897, 18.997], [7.422, 6.054, 24.415], [1.311, 4.081, 18.51], [6.116, 9.144, 20.288], [7.444, 4.547, 19.89], [6.646, 4.997, 18.177], [5.237, 7.906, 17.238], [2.894, 5.291, 19.034], [10.645, 4.107, 20.316], [3.536, 6.055, 22.941], [6.123, 0.801, 24.043], [4.979, 9.551, 24.468], [7.418, 2.55, 24.412], [4.557, 7.754, 20.286], [10.367, 3.432, 17.178], [10.231, 6.049, 24.466], [2.12, 4.302, 22.458], [3.44, 9.505, 20.82], [8.787, 2.548, 22.942], [8.787, 6.05, 22.94], [4.977, 2.555, 24.469], [3.099, 7.482, 18.957], [0.873, 2.181, 20.367], [9.243, 4.33, 18.86], [9.898, 4.297, 22.657], [8.856, 2.668, 20.829], [3.537, 2.554, 22.94], [7.37, 0.801, 22.456], [3.455, 2.483, 20.862], [6.122, 4.303, 24.044], [8.164, 0.863, 17.006], [7.368, 4.303, 22.458], [1.067, 7.817, 17.57], [2.12, 0.804, 22.456], [9.898, 7.8, 22.654], [7.821, 7.838, 20.347], [3.635, 5.69, 17.205], [0.74, 10.097, 20.215], [9.726, 0.932, 20.017], [4.23, 3.713, 18.769], [4.649, 7.803, 22.654], [10.23, 9.549, 24.467], [2.421, 0.705, 20.2], [3.702, 4.854, 13.578], [5.639, 5.644, 16.663], [7.817, 0.559, 19.033], [1.358, 2.317, 16.355], [0.283, 7.831, 13.288], [1.004, 7.942, 19.817], [4.85, 1.084, 19.379], [4.646, 6.86, 14.936], [3.04, 7.72, 16.52], [9.613, 7.934, 16.862], [8.831, 3.701, 14.204], [9.785, 1.774, 18.196], [6.246, 8.54, 15.594], [8.598, 9.739, 20.912], [9.132, 2.151, 15.737], [7.176, 6.715, 15.875], [7.887, 9.252, 16.655], [5.098, 2.004, 16.762], [4.041, 1.722, 14.741], [10.047, 10.042, 17.249], [5.433, 3.827, 15.652], [7.706, 9.972, 13.134], [1.344, 0.348, 16.47], [6.234, 0.429, 16.131], [6.289, 6.597, 20.06], [3.578, 9.737, 15.49]]}, "notes_on_the_results": {"known_limit": "Where our DFT code holds a lanthanide's 4f shell in the core, it uses pslibrary's PAW files with an added f projector. That projector was set by agreement with VASP, so a repeat in VASP isn't wholly independent. "}, "run_times": ["melt and quench of 2 cells with the learned potential PET-MAD, 64 runs (167 atoms): 2,096 to 4,806 s each on 4 vCPUs (AMD EPYC, Intel Xeon).", "r²SCAN relaxation in our DFT code, 128 runs (167 atoms): 538 to 2,374 s each on 16 vCPUs (AMD EPYC, Intel Xeon).", "HSE06 single point in our DFT code, 4 runs (167 atoms): 766 to 1,958 s each on 16 vCPUs (AMD EPYC, Intel Xeon)."]}